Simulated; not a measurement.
{"formula": "C10H6Te2", "space_group": "P-1", "property": "spin–orbit splittings at the band edges", "method": {"name": "r²SCAN with spin–orbit coupling", "program": "dft", "known_error": "In our tests on 11 semiconductors with no atom heavier than tellurium, r²SCAN's split-off energies were typically 5% under the measured ones (in Carrier and Wei, arXiv:cond-mat/0403409), while its gaps are usually too narrow, and its spin splittings have had only one test against measurement (Sakano et al., arXiv:1205.3005)."}, "notes": ["The bands, and so the gap, were made self-consistent with spin–orbit coupling, with no atom moved.", "The crystal has an inversion, which with time reversal keeps every level twofold, so no band's spins are split.", "Coordinates of k are in the reciprocal axes of the conventional cell.", "The remaining notes are on the crystal's structure and ground state.", "In a crystal of molecules, the gap in r²SCAN+rVV10 was typically 35 to 45% narrower than by G₀W₀ in our tests."], "structure": {"cell": {"a": 5.721, "b": 7.903, "c": 10.282, "alpha": 96.49, "beta": 102.89, "gamma": 90.95}, "sites": [["C", "2i", 0.0976, 0.0756, 0.1292], ["C", "2i", 0.1277, 0.0159, 0.8994], ["C", "2i", 0.1292, 0.9467, 0.6668], ["C", "2i", 0.2234, 0.0923, 0.0308], ["C", "2i", 0.2418, 0.0248, 0.789], ["C", "2i", 0.2676, 0.6547, 0.1979], ["C", "2i", 0.2739, 0.5694, 0.9557], ["C", "2i", 0.3766, 0.5777, 0.0937], ["C", "2i", 0.3876, 0.6557, 0.327], ["C", "2i", 0.3958, 0.4932, 0.8641], ["H", "2i", 0.0935, 0.7103, 0.1722], ["H", "2i", 0.1004, 0.6233, 0.9232], ["H", "2i", 0.1964, 0.9438, 0.5763], ["H", "2i", 0.3241, 0.7085, 0.4139], ["H", "2i", 0.3942, 0.1636, 0.0528], ["H", "2i", 0.4141, 0.0929, 0.8043], ["Te", "2i", 0.1972, 0.1713, 0.3324], ["Te", "2i", 0.2874, 0.4632, 0.6545]], "relaxed_in": "r²SCAN+rVV10", "starting_structure": "a measured one from the Crystallography Open Database"}, "values": {"r²SCAN_gap_without_the_coupling_eV": 2.09, "r²SCAN_gap_with_the_coupling_eV": 2.08, "valence_top_at": "near k = (0.37, 0.02, −0.15)", "conduction_bottom_at": "zone-boundary point k = (0, 0, 0.5)", "valence_spin_splitting_meV": 0, "valence_spin_splitting_coefficient_α_eV_Å": 0, "conduction_spin_splitting_meV": 0, "conduction_spin_splitting_coefficient_α_eV_Å": 0}, "ground_state": {"method": "r²SCAN+rVV10", "program": "dft", "energy_above_hull_meV_per_atom": 300, "magnetic_order": "none"}, "notes_on_the_results": {"notes": ["Without the coupling, neither edge is a threefold level that lies clear of the other bands, so no split-off energy is given."]}, "run_times": {"this_property": ["r²SCAN single point, 2 runs (36 atoms): 7 s (90 k-points) and 27 s (24 k-points) on 16 vCPUs.", "r²SCAN single point with band energies, 3 runs (36 atoms, 24 k-points): from 11 s (bands at 29 k-points) to 26 s (bands at 118 k-points) on 16 vCPUs (Intel Xeon), summing to 49 s.", "r²SCAN+SOC single point with band energies (36 atoms, 24 k-points, with a search for the band edges over many further k-points): 23 s on 16 vCPUs (Intel Xeon).", "Together these used 28 vCPU-minutes."]}}